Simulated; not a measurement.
{"formula": "Pb3Pa2Se8", "space_group": "C2/m", "property": "vacancy", "of": {"defect": "Pb vacancy", "site": ["Pb", "2a", 0, 0, 0], "charge": 0}, "method": {"name": "r²SCAN+rVV10 supercell, relaxed in a fixed cell", "program": "dft", "known_error": "In 25 pure metals the vacancy's energy was 0.3 eV from the measured one on average and up to 1.1 eV off, and five vacancies other than O's in compounds with a gap were 0.2 to 1.1 eV too low; no alloy or metallic compound was checked, and of magnetic compounds only two oxides, whose O vacancies were 0.3 and 0.9 eV too high."}, "notes": ["It is in a supercell of 78 atoms that repeats every 13.7 Å.", "In the compound the chemical potential of Pb is at most its element's, and wherever it is lower, the vacancy costs less by as much.", "This functional tends to spread holes that may really be localised, with a distortion and a deep level, and no starting structure was made to localise a single one.", "Only the neutral defect was calculated, though in a crystal with a gap a charged one may cost less.", "An element's sites are numbered in the order in which the structure lists them.", "The values leave out spin–orbit coupling.", "The remaining notes are on the crystal's structure and ground state.", "Few compounds of Pa have been made, so a missing competing phase is likelier than usual.", "The ground state's two gaps alone don't show whether spin–orbit coupling has inverted the bands.", "Without spin–orbit coupling, the gap in r²SCAN+rVV10 of a compound of Pb, Bi or Po can be far wider than the real one, as it is in PbTe and Bi₂Te₃.", "With spin–orbit coupling a gap in r²SCAN+rVV10 is usually too narrow, unless the bands are inverted, so it needn't be nearer the real one than the gap without."], "caution": "Some of these results are doubtful; see the notes after them.", "structure": {"cell": {"a": 14.749, "b": 8.49, "c": 6.87, "beta": 108.21}, "sites": [["Pb", "2a", 0, 0, 0], ["Pb", "4h", 0, 0.2583, 0.5], ["Pa", "4i", 0.2555, 0, 0.5187], ["Se", "4i", 0.1368, 0, 0.7471], ["Se", "4i", 0.3638, 0, 0.27], ["Se", "8j", 0.1432, 0.2379, 0.2623]], "relaxed_in": "r²SCAN+rVV10", "starting_structure": "a calculated one from the Alexandria database"}, "values": {"formation_energy_with_its_atom_put_in_its_element_eV": 1.95, "the_same_with_no_atom_moved_eV": 2.31, "element_as": "fcc Pb (space group Fm-3m)", "change_of_net_moment_muB": 0.0}, "ground_state": {"method": "r²SCAN+rVV10", "program": "dft", "energy_above_hull_meV_per_atom": 74, "magnetic_order": "none"}, "notes_on_the_results": {"notes": ["Of the sites that DFT relaxed, the cheapest is Pb1.", "Relaxing moves the nearest atoms: 6 Se by 0.01 Å outwards on average.", "The crystal's gap in r²SCAN+rVV10 is 0.92 eV, and the vacancy leaves 2.0 holes in the valence band or near it. Electrons or holes crowd the band of so small a cell, and an estimate of that, 0.18 eV, has been taken off the energy. Even so, the vacancy's energy can lie 0.5 eV from a lone one's.", "A learned potential (PET-OMat) gave DFT its first guess, and found no other low minimum by pushing the atoms around this vacancy. Four further starting structures for DFT, on one of the sites, had a new bond between two of the vacancy's anions. Those gave no clearly lower form. Also relaxed: Pb1 from a starting structure with bonded anions, 0.89 eV higher (its largest move is Se's 3.31 Å and its shortest new contact is Se–Se at 2.37 Å); Pb1 from a starting structure with bonded anions, 2.03 eV higher (its largest move is Se's 0.90 Å and its shortest new contact is Se–Se at 2.38 Å). A further site was relaxed only with that potential, which puts Pb2 higher, though it can misrank them."]}, "run_times": {"this_property": ["The learned potential PET-OMat, relaxations of a supercell with a vacancy (77 atoms, 2 defect positions): 44 s on 16 vCPUs (AMD EPYC).", "r²SCAN+rVV10 relaxation in a fixed cell, 6 runs (5 k-points): from 56 s (77 atoms, 5 steps) to 6.4 min (77 atoms, 18 steps) on 16 vCPUs (Intel Xeon), summing to 17 min.", "r²SCAN+rVV10 single point, 13 runs: from 15 s (13 atoms, 162 k-points) to 3.4 min (77 atoms, 5 k-points, spin-polarised) on 16 vCPUs, summing to 26 min.", "r²SCAN+rVV10 single point (13 atoms, 30 k-points): 30 s on 4 vCPUs (Intel Xeon).", "Together these used 12 vCPU-hours.", "Its runs, timed or not, include those on the perfect crystal, but not any shared ones behind its element's energy."]}}